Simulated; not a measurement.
{"formula": "V6GaP", "space_group": "Pm-3", "property": "orbital make-up of the electronic states", "method": {"name": "r²SCAN, with Löwdin's projections of the states", "program": "our DFT code", "known_error": "In our tests on 61 crystals, our DFT code and VASP agreed within 0.05 eV on a centre and 1 point on a share nine times in ten, but another choice of orbitals often changes a share by 10 to 60% of itself, and typically moves a centre by 0.1 eV, or by 0.3 for an early metal's d and 0.7 for a metal's p."}, "notes": ["Our DFT code projects the states on free atoms' orbitals, made orthogonal by Löwdin's method, and our own script averages over energy, so counts and shares are approximate.", "A shell's centre is the mean energy of the middle 80% of its filled states, over all its element's atoms, and its marks are the means around their 10% and 90% points. Its count includes its share of the bonds, so a formally empty shell has one too.", "Energies are from the Fermi level, and states are counted down to −17 eV. A shell may have gaps between its marks, so its centre is a mean and needn't be a level. Weight in a distant band can pull a mark far out, and the centre too.", "Densities of states are of both spins, and are converged to about 5%, except beside narrow peaks and in dips. Those at the Fermi level are averaged over about 0.1 eV, so beside a steep edge they take in its tail.", "The rest of the states lies in shells that aren't named, such as most elements' outer s, or in no orbital, as between the atoms. Most metals' empty p shells aren't projected on, so their neighbours' counts and shares take in part of that weight."], "caution": "The crystal's structure or ground state is in some doubt; see the notes after the results.", "structure": {"cell": {"a": 4.679}, "sites": [["V", "6f", 0.2587, 0, 0.5], ["Ga", "1a", 0, 0, 0], ["P", "1b", 0.5, 0.5, 0.5]], "relaxed_in": "r²SCAN", "starting_structure": "a calculated one, made by putting other elements into a structure from the Materials Project or the Crystallography Open Database and relaxing it with the learned potential PET-OMat"}, "values": {"filled_shells": {"V 3d": {"electrons_per_atom": 4.0, "centre_eV": -1.51, "lower_mark_eV": -4.0, "upper_mark_eV": -0.2}, "Ga 4s": {"electrons_per_atom": 1.2, "centre_eV": -7.44, "lower_mark_eV": -8.1, "upper_mark_eV": -4.7}, "Ga 4p": {"electrons_per_atom": 2.8, "centre_eV": -2.79, "lower_mark_eV": -5.0, "upper_mark_eV": -0.9}, "P 3p": {"electrons_per_atom": 3.8, "centre_eV": -4.84, "lower_mark_eV": -5.7, "upper_mark_eV": -2.3}}, "states_at_the_fermi_level_per_eV_per_atom": 1.13, "mean_states_per_eV_per_atom_in_ranges_from_the_fermi_level": {"−1.5 to 0 eV": 1.17, "−0.3 to 0 eV": 1.47, "0 to 0.3 eV": 0.79, "0 to 1.5 eV": 0.6}, "shares_at_the_fermi_level_percent": {"V 3d": 88, "Ga 4p": 3, "P 3p": 1, "the rest": 8}, "states_at_the_fermi_level_per_eV_per_atom_of_its_element": {"V 3d": 1.32, "Ga 4s": 0.018, "Ga 4p": 0.31, "P 3p": 0.1}}, "ground_state": {"method": "r²SCAN", "program": "our DFT code", "energy_above_hull_meV_per_atom": 44, "magnetic_order": "ferromagnetic", "kind_of_order_is_decided_in_this_method": false}, "notes_on_the_results": {"notes": ["Within 1.5 eV of the Fermi level the density of states, per eV and atom and averaged over about 0.1 eV, is highest (1.57) at −0.20 eV. It stays above half of that from −0.83 to +0.18 eV. Within 1.5 eV of the Fermi level it is lowest (0.37) at +0.40 eV.", "The remaining notes are on the crystal's structure and ground state.", "The magnetic order is undecided, since the lowest states are too close to rank with confidence. DFT often gives a metal weak moments that the real one lacks, so this one's may not be real."]}, "run_times": {"this_property": ["Our DFT code, r²SCAN single point with density of states (8 atoms, 8×8×8 k-mesh, 14×14×14 k-mesh for the density of states, spin-polarised): 20 s on 16 vCPUs (AMD EPYC)."]}}